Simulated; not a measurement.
{"formula": "RuOF", "space_group": "P4_2/m", "property": "relaxed structure and formation energy", "method": {"name": "r²SCAN", "program": "dft", "known_error": "On oxides and halides in our tests, it missed measured formation enthalpies by 0.07 eV per atom and volumes by 1% on average. Its competing phases and elements may have used any of our builds. Put on one zero, their energies agreed within 0.13 meV per atom in nine of ten, but about one magnetic run in fifty ended in another state."}, "notes": ["A learned potential took the relaxation's first steps, and DFT finished it. No distortion of lower symmetry was looked for, except any that an order of spins or orbitals brings, so the crystal may be unstable against one.", "The hull is built from a list of measured and predicted phases of these elements, in the same method. Most of those were relaxed by a learned potential and then loosely by DFT, which in a few left the potential's cell as it was.", "In our tests the cohesive energies of 22 transition metals missed by 0.4 eV per atom on average, and a compound carries its elements' errors in proportion.", "The formation energy is relative to hcp Ru, O₂ molecules and F₂ molecules.", "Our list of phases has no other structure of this formula, so none was compared.", "Its gap is called direct or indirect in the zone of the magnetic cell, which is twice as large as the crystal's primitive cell and folds its bands.", "The calculation leaves out spin–orbit coupling, which is strong on Ru, and can change or remove the moments, and with them the order and any gap.", "r²SCAN can choose the wrong magnetic order, or give one to a crystal that really has none."], "caution": "Some of these results are doubtful; see the notes after them.", "structure": {"cell": {"a": 6.662, "c": 3.118}, "sites": [["Ru", "4j", 0.2281, 0.2352, 0], ["O", "4j", 0.244, 0.9524, 0], ["F", "4j", 0.247, 0.5524, 0]], "relaxed_in": "r²SCAN", "before_relaxation": {"source": "a calculated one from the Alexandria database", "space_group": "P4_2/m", "cell": {"a": 6.788, "c": 3.123}, "sites": [["Ru", "4j", 0.2266, 0.233, 0], ["O", "4j", 0.2431, 0.9512, 0], ["F", "4j", 0.246, 0.5498, 0]]}}, "values": {"formation_energy_eV_per_atom": -1.389, "energy_above_hull_meV_per_atom": 72, "cohesive_energy_eV_per_atom": 4.73, "band_gap_eV": 0.35, "gap_is_direct": false, "least_direct_gap_eV": 0.47, "density_g_per_cm3": 6.53, "volume_Å3_per_atom": 11.53, "magnetic_order": "antiferromagnetic", "kind_of_order_is_decided_in_this_method": true, "net_moment_μB_per_formula_unit": 0.0, "dimensions_of_bonding": 3, "is_polar": false, "nearest_neighbours_Å": {"Ru–O": 1.89, "Ru–F": 2.12}, "neighbours": {"Ru": "3 O (1 at 1.89 and 2 at 1.97 Å) and 3 F (1 at 2.12 and 2 at 2.14 Å) [RuO₃F₃ octahedron, uneven bonds, angles 81 to 105°]", "O": "3 Ru (1 at 1.89 and 2 at 1.97 Å)", "F": "3 Ru (1 at 2.12 and 2 at 2.14 Å)"}, "shortest_distances_of_other_pairs_Å": {"Ru–Ru": 3.12}, "lowest_mixture_of_other_formulas": [{"formula": "Ru2O2F3", "space_group": "C2/c", "share_of_atoms": 0.778, "formation_energy_eV_per_atom": -1.622, "structure_is_by_analogy": true}, {"formula": "RuO2", "space_group": "P4_2/mnm", "share_of_atoms": 0.167, "formation_energy_eV_per_atom": -1.193, "structure_is_from": "the Materials Project"}, {"formula": "Ru", "share_of_atoms": 0.056}], "energy_above_that_mixture_meV_per_atom": 72}, "notes_on_the_results": {"notes": ["Through its 3 O and 3 F, Ru shares edges with 2 Ru, and corners with 8 Ru (Ru–O/F–Ru 127 to 133°).", "Without a U, the gap in r²SCAN of a compound with moments on an open d shell can be several times too narrow."]}, "run_times": {"relaxation_and_ground_state": ["The learned potential PET-MAD, first guess at the structure, which DFT may not use (12 atoms): 16 s on 4 vCPUs (AMD EPYC).", "r²SCAN single point, 3 runs (12 atoms): from 8 s (192 k-points, light settings) to 13 s (192 k-points, spin-polarised, light settings) on 4 vCPUs (AMD EPYC), summing to 30 s.", "r²SCAN single point, 15 runs (spin-polarised): from 7 s (24 atoms, 96 k-points, light settings) to 24 s (24 atoms, 320 k-points) on 16 vCPUs, summing to 3.2 min.", "r²SCAN relaxation, 7 runs (spin-polarised): from 12 s to 26 s (both of those: 12 atoms, 256 k-points, 6 steps) on 16 vCPUs (AMD EPYC), summing to 2.2 min.", "r²SCAN single point with band energies, 2 runs (24 atoms, 320 k-points, spin-polarised): 14 s (bands at 8 k-points) and 23 s (bands at 66 k-points) on 16 vCPUs (AMD EPYC).", "Together these used 99 vCPU-minutes."]}}